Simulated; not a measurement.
{"formula": "Sr5Bi2Te2S6", "space_group": "P-3m1", "property": "spin–orbit splittings at the band edges", "method": {"name": "r²SCAN with spin–orbit coupling", "program": "dft", "known_error": "In our tests on 11 semiconductors with no atom heavier than tellurium, r²SCAN's split-off energies were typically 5% under the measured ones (in Carrier and Wei, arXiv:cond-mat/0403409), while its gaps are usually too narrow, and its spin splittings have had only one test against measurement (Sakano et al., arXiv:1205.3005)."}, "notes": ["The bands, and so the gap, were made self-consistent with spin–orbit coupling, with no atom moved.", "The crystal has an inversion, which with time reversal keeps every level twofold, so no band's spins are split.", "The remaining notes are on the crystal's structure and ground state.", "The ground state's two gaps alone don't show whether spin–orbit coupling has inverted the bands.", "Without spin–orbit coupling, the gap in r²SCAN+rVV10 of a compound of Pb, Bi or Po can be far wider than the real one, as it is in PbTe and Bi₂Te₃.", "With spin–orbit coupling a gap in r²SCAN+rVV10 is usually too narrow, unless the bands are inverted, so it needn't be nearer the real one than the gap without."], "caution": "Some of these results are doubtful; see the notes after them.", "values": {"r²SCAN_gap_without_the_coupling_eV": 1.39, "r²SCAN_gap_with_the_coupling_eV": 0.48, "valence_top_at": "Γ", "conduction_bottom_at": "Γ", "valence_spin_splitting_meV": 0, "valence_spin_splitting_coefficient_α_eV_Å": 0, "conduction_spin_splitting_meV": 0, "conduction_spin_splitting_coefficient_α_eV_Å": 0}, "structure": {"cell": {"a": 4.259, "c": 27.577}, "sites": [["Sr", "1a", 0, 0, 0], ["Sr", "2d", "1/3", "2/3", 0.1258], ["Sr", "2d", "1/3", "2/3", 0.7483], ["Bi", "2c", 0, 0, 0.3782], ["Te", "2d", "1/3", "2/3", 0.5577], ["S", "2c", 0, 0, 0.1887], ["S", "2d", "1/3", "2/3", 0.3132], ["S", "2d", "1/3", "2/3", 0.9371]], "relaxed_in": "r²SCAN+rVV10", "starting_structure": "a calculated one, made by putting other elements into a structure from the Materials Project or the Crystallography Open Database and relaxing it with the learned potential PET-OMat"}, "ground_state": {"method": "r²SCAN+rVV10", "program": "dft", "energy_above_hull_meV_per_atom": 9, "magnetic_order": "none"}, "notes_on_the_results": {"notes": ["In so narrow a gap the coupling may have inverted the bands, which this calculation doesn't check.", "Without the coupling, neither edge is a threefold level that lies clear of the other bands, so no split-off energy is given."]}, "run_times": {"this_property": ["r²SCAN single point, 2 runs (15 atoms): 8 s (27 k-points) and 19 s (144 k-points) on 4 vCPUs (AMD EPYC).", "r²SCAN single point with band energies, 2 runs (15 atoms, 27 k-points): 11 s (bands at 6 k-points) and 18 s (bands at 26 k-points) on 4 vCPUs (AMD EPYC).", "r²SCAN+SOC single point with band energies (15 atoms, 27 k-points, with a search for the band edges over many further k-points): 21 s on 16 vCPUs (AMD EPYC).", "Together these used 9.3 vCPU-minutes."]}}